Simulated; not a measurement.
{"formula": "Ba4CuNb3O12", "space_group": "Im-3m", "property": "refractive index and optical absorption", "method": {"name": "r²SCAN by independent particles, moved to HSE06's gap, without excitons, local fields, phonons or spin–orbit coupling", "program": "dft", "known_error": "In our tests on 54 crystals with direct gaps over 1.2 eV, it missed the refractive index measured below the gap by 3% on average, while Abbe numbers were about a quarter too high, and absorption near the edge was often only half the measured."}, "notes": ["The onsets share the error of HSE06's gap. In our tests on nine compounds of Cu with an early transition metal, HSE06 was usually too wide, by 0.3 eV on average, and in two such oxides of Ag it was within 0.25.", "The remaining notes are on the crystal's structure and ground state.", "r²SCAN binds monovalent Cu in oxides too weakly against divalent Cu and the metal, by about 0.1 eV for each Cu atom in our test against measurement. So it makes Cu₂O unstable against CuO and Cu, though the real one is stable.", "r²SCAN puts Cu's and Ag's filled d levels too high, so such a compound's gap is typically 0.8 to 1.5 eV too narrow, and can close."], "caution": "Some of these results are doubtful; see the notes after them.", "structure": {"cell": {"a": 8.24}, "sites": [["Ba", "8c", 0.25, 0.25, 0.25], ["Cu", "2a", 0, 0, 0], ["Nb", "6b", 0, 0.5, 0.5], ["O", "12d", 0.25, 0, 0.5], ["O", "12e", 0.2681, 0, 0]], "relaxed_in": "r²SCAN", "starting_structure": "a calculated one from the Alexandria database"}, "values": {"refractive_index_at_long_wavelengths": 2.39, "electronic_permittivity": 5.74, "refractive_index_at_589_nm": 2.64, "abbe_number": null, "onset_of_direct_absorption_at_1_per_μm_eV": 1.57, "onset_above_band_gap_eV": 0.33, "onset_of_direct_absorption_at_10_per_μm_eV": 2.54, "direct_absorption_at_589_nm_per_μm": 0.44, "efficiency_of_an_ideal_solar_cell_0.5_μm_thick_by_direct_absorption_percent": 16.3}, "ground_state": {"method": "r²SCAN", "program": "dft", "energy_above_hull_meV_per_atom": 67, "magnetic_order": "none"}, "notes_on_the_results": {"notes": ["Every transition is moved up by 1.11 eV, which makes the least direct gap 1.48 eV, as in HSE06. The band gap in HSE06 is 1.24 eV, and without phonons nothing is absorbed between the two. The calculated cell is nearly 4 copies of a smaller one, whose bands it folds together, so the least direct gap here may be an indirect gap of that smaller cell.", "The transition across r²SCAN's least direct gap, at N in this cell's folded zone, is forbidden or nearly so: its Kane energy 2|p|²/m is under 0.01 eV. No transition at that point up to 3.0 eV higher has a mean Kane energy of 1 eV.", "Up to 8 eV, the mean ε₂, smoothed by 0.1 eV, has 5 peaks, of which the lowest in energy and the most prominent are 0.97 at 1.8 eV, 13 at 2.7 eV, 5.0 at 5.6 eV and 6.8 at 6.5 eV.", "Light of 589 nm lies above the direct gap, so the index there is the real part of a complex one, which we haven't tested and which can change fast with the wavelength. The index rises by 1.8146 from 656 to 486 nm, for an Abbe number of 0.9, which doesn't count, since the crystal absorbs at or near those wavelengths.", "Sunlight (AM1.5G) offers 38.2 mA/cm² above the band gap of 1.24 eV, of which a film 500 nm thick on a mirror, with no reflection at its front, absorbs 19.1 by direct transitions. With only the radiative loss of a perfect absorber with that gap, a film's efficiency would be 16.3%. That is as uncertain as the absorption near the edge.", "The shift exceeds the gap that it corrects, so the strength of the absorption near the edge is uncertain.", "Spin–orbit coupling, which is left out, narrows the band gap by 0.05 eV, and may move the onsets by as much."]}, "run_times": {"this_property": ["HSE06 single point (20 atoms, 4×4×4 k-mesh): 23 s on 16 vCPUs (AMD EPYC).", "r²SCAN single point with independent-particle optics (20 atoms, 5×5×5 k-mesh, 181 bands, k·p interpolation between the k-points): 61 s on 4 vCPUs (AMD EPYC).", "r²SCAN single point with independent-particle optics (20 atoms, 5×5×5 k-mesh, 1 k-point for the optics, 59 empty bands): 22 s on 4 vCPUs (AMD EPYC).", "Together these used 12 vCPU-minutes."]}}